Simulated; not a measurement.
{"formula": "K2MnP2S6", "space_group": "P2_1/c", "property": "surface energy and band edges", "of": {"face": "(0 1 1)", "termination": "KS2, with K at 0.33 Å beneath it as cut"}, "method": {"name": "r²SCAN+rVV10 on a slab, with HSE06 for the band edges that are marked so", "program": "dft", "known_error": "Magnets with a gap are untested, and on ten faces of other crystals ionisation energies were on average 0.8 eV too low in r²SCAN and 0.4 eV off in HSE06, and up to 1.7 and 1.1 too low."}, "notes": ["The slab was started in the crystal's magnetic order, and no other was tried at the face.", "The moments are sizes, for each element's outermost atoms, however deep those lie. Each is within a sphere whose radius is about 0.4 of its atom's shortest bond, so a change in that bond at the face changes the value by that alone.", "The cut breaks 13.9 K–S (3.19 to 3.90 Å) bonds per nm², for the two new faces together.", "The slab's atoms weren't shaken in DFT, so any distortion that orders the orbitals at the face may have been missed. In our tests with a U on six faces whose ions have a choice of orbitals, shaking lowered two surface energies, by 12 and 23%.", "The slab is bare and stoichiometric. A learned potential (PET-OMat) chose its cut and starting positions, from which r²SCAN+rVV10 relaxed it, with its middle held. A reconstruction may have been missed.", "The remaining notes are on the crystal's structure and ground state.", "Without a U, the gap in r²SCAN+rVV10 of a compound with moments on an open d shell can be several times too narrow.", "r²SCAN+rVV10 can choose the wrong magnetic order, or give one to a crystal that really has none."], "values": {"surface_energy_J_per_m2": 0.19, "ionisation_energy_eV": 4.94, "electron_affinity_eV": 2.72, "ionisation_energy_hse06_eV": 5.6, "electron_affinity_hse06_eV": 2.17, "gap_at_face_eV": 2.23, "tensile_surface_stress_averaged_over_directions_N_per_m": 0.2, "outer_atoms_move_out_from_slab_middle_A": {"S": 0.06, "K": -0.25}, "moment_within_spheres_of_topmost_atoms_μB": {"Mn": 4.37}, "their_moment_within_spheres_in_the_crystal_μB": {"Mn": 4.38}}, "structure": {"cell": {"a": 6.158, "b": 12.076, "c": 8.488, "beta": 122.85}, "sites": [["K", "4e", 0.309, 0.1869, 0.5302], ["Mn", "2a", 0, 0, 0], ["P", "4e", 0.3476, 0.5364, 0.3634], ["S", "4e", 0.0645, 0.0791, 0.7427], ["S", "4e", 0.2145, 0.6701, 0.4305], ["S", "4e", 0.459, 0.0656, 0.263]], "relaxed_in": "r²SCAN+rVV10", "starting_structure": "a calculated one from the Materials Project", "slab": {"atoms": 132, "thickness_A": 18.4, "surface_cell": {"a": 12.32, "b": 14.76, "gamma": 108.2}}}, "ground_state": {"method": "r²SCAN+rVV10", "program": "dft", "energy_above_hull_meV_per_atom": 0, "magnetic_order": "antiferromagnetic"}, "run_times": {"this_property": ["The learned potential PET-OMat, first guess at the structure, which DFT may not use (44 atoms): 11 s on 4 vCPUs (AMD EPYC).", "The learned potential PET-OMat, screening and relaxations of candidate slabs, 4 runs: from 2.1 min (at most 96 atoms, 1 face) to 17 min (at most 200 atoms, 7 faces) on 16 vCPUs (AMD EPYC), summing to 30 min.", "r²SCAN+rVV10 relaxation in a fixed cell, 6 runs (4 k-points, spin-polarised, cell with vacuum): from 60 s (44 atoms, 7 steps) to 4.8 min (132 atoms, 6 steps) on 16 vCPUs (AMD EPYC), summing to 17 min.", "r²SCAN+rVV10 single point, 12 runs (spin-polarised): from 19 s (44 atoms, 12 k-points) to 5.1 min (132 atoms, 4 k-points, cell with vacuum) on 16 vCPUs, summing to 13 min.", "r²SCAN+rVV10 single point with band energies, 4 runs (spin-polarised): from 15 s (44 atoms, 8 k-points, bands at 1 k-point) to 7.3 min (132 atoms, 4 k-points, bands at 12 k-points, cell with vacuum) on 16 vCPUs (AMD EPYC), summing to 18 min.", "HSE06 single point with band energies (44 atoms, 6 k-points, bands at 2 k-points, spin-polarised): 46 s on 32 vCPUs (AMD EPYC).", "HSE06 single point, 3 runs (spin-polarised, cell with vacuum): from 2.0 min (44 atoms, 4 k-points) to 2.4 min (88 atoms, 1 k-point) on 16 vCPUs (AMD EPYC), summing to 6.7 min.", "Together these used 23 vCPU-hours.", "These runs were for 3 cuts of its faces together."]}}